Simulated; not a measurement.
{"formula": "Sc4CuC2S", "space_group": "P-6m2", "property": "orbital make-up of the electronic states", "method": {"name": "r²SCAN, with Löwdin's projections of the states", "program": "our DFT code", "known_error": "In our tests on 61 crystals, our DFT code and VASP agreed within 0.05 eV on a centre and 1 point on a share nine times in ten, but another choice of orbitals often changes a share by 10 to 60% of itself, and typically moves a centre by 0.1 eV, or by 0.3 for an early metal's d and 0.7 for a metal's p."}, "notes": ["Our DFT code projects the states on free atoms' orbitals, made orthogonal by Löwdin's method, and our own script averages over energy, so counts and shares are approximate.", "A shell's centre is the mean energy of the middle 80% of its filled states, over all its element's atoms, and its marks are the means around their 10% and 90% points. Its count includes its share of the bonds, so a formally empty shell has one too.", "Energies are from the Fermi level, and states are counted down to −12 eV, or −17 for Sc 3d, C 2p and S 3p. A shell may have gaps between its marks, so its centre is a mean and needn't be a level. Weight in a distant band can pull a mark far out, and the centre too.", "Densities of states are of both spins, and are converged to about 5%, except beside narrow peaks and in dips. Those at the Fermi level are averaged over about 0.1 eV, so beside a steep edge they take in its tail.", "The rest of the states lies in shells that aren't named, such as most elements' outer s, or in no orbital, as between the atoms. Most metals' empty p shells aren't projected on, so their neighbours' counts and shares take in part of that weight.", "The d shell of Sc is wide enough to take in part of the neighbours' states, so its weight in the filled states and at the Fermi level can be too high."], "structure": {"cell": {"a": 3.423, "c": 12.278}, "sites": [["Sc", "2g", 0, 0, 0.3573], ["Sc", "2h", "1/3", "2/3", 0.1602], ["Cu", "1a", 0, 0, 0], ["C", "2i", "2/3", "1/3", 0.2557], ["S", "1d", "1/3", "2/3", 0.5]], "relaxed_in": "r²SCAN", "starting_structure": "a calculated one from the Open Quantum Materials Database"}, "values": {"filled_shells": {"Sc 3d": {"electrons_per_atom": 1.7, "centre_eV": -2.75, "lower_mark_eV": null, "upper_mark_eV": -0.9}, "Cu 3d": {"electrons_per_atom": 9.8, "centre_eV": -3.25, "lower_mark_eV": -3.6, "upper_mark_eV": -2.6}, "C 2p": {"electrons_per_atom": 3.5, "centre_eV": -2.16, "lower_mark_eV": -3.5, "upper_mark_eV": -1.5}, "S 3p": {"electrons_per_atom": 4.8, "centre_eV": -4.23, "lower_mark_eV": -5.6, "upper_mark_eV": -2.5}}, "states_at_the_fermi_level_per_eV_per_atom": 0.41, "mean_states_per_eV_per_atom_in_ranges_from_the_fermi_level": {"−1.5 to 0 eV": 0.17, "−0.3 to 0 eV": 0.3, "0 to 0.3 eV": 0.59, "0 to 1.5 eV": 0.51}, "shares_at_the_fermi_level_percent": {"Sc 3d": 75, "C 2p": 3, "Cu 3d": 2, "S 3p": 1, "the rest": 19}, "states_at_the_fermi_level_per_eV_per_atom_of_its_element": {"Sc 3d": 0.61, "Cu 3d": 0.057, "C 2p": 0.05, "S 3p": 0.027}}, "ground_state": {"method": "r²SCAN", "program": "our DFT code", "energy_above_hull_meV_per_atom": 95, "magnetic_order": "none"}, "notes_on_the_results": {"notes": ["Part of Sc 3d lies far down, among the s bands, which pull its lower mark down to −7.8 eV, so that isn't given as a value.", "Within 1.5 eV of the Fermi level the density of states, per eV and atom and averaged over about 0.1 eV, is highest (1.22) at the lower end of that range. Unaveraged, it is under 0.002, as in a gap or a very light band, from about −0.92 to −0.67 eV."]}, "run_times": {"this_property": ["Our DFT code, r²SCAN single point with density of states (8 atoms, 432 k-points, 2,904-point k-mesh for the density of states): 70 s on 4 vCPUs (Intel Xeon)."]}}